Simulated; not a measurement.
{"formula": "Nb2VRu3", "space_group": "Pmma", "property": "Bader charges", "method": {"name": "r²SCAN, with Bader's analysis of the density", "program": "our DFT code", "known_error": "In our tests on over 100 crystals, our DFT code's and VASP's mean charges of an element differed by 0.01 e in the median, and by about 0.3 e at most, in perchlorates, where our DFT code's match a calculation with all the electrons."}, "notes": ["Sites are numbered by element in the order of the structure's list, and are given only where an element's atoms differ by 0.05 e or more.", "A Bader charge is not an oxidation state: in a salt it's usually smaller, and in an alloy it also counts how the atoms share the space.", "Our own script averages the atoms' charges, and gives any maximum of the density on a bond between two like atoms of a non-metal or metalloid to those atoms.", "Electrons between the atoms, as in an electride, count as an atom's unless the density has a maximum there."], "values": {"mean_charges_e": {"Nb": 1.09, "V": 1.14, "Ru": -1.1}, "charges_of_unlike_sites_e": {"Ru1": -1.0, "Ru2": -1.16}, "mean_basin_volumes_Å3": {"Nb": 13.2, "V": 9.4, "Ru": 18.0}}, "structure": {"cell": {"a": 13.478, "b": 2.988, "c": 4.464}, "sites": [["Nb", "4i", 0.0781, 0, 0.2006], ["V", "2e", 0.25, 0, 0.6951], ["Ru", "2f", 0.25, 0.5, 0.1826], ["Ru", "4j", 0.0998, 0.5, 0.6879]], "relaxed_in": "r²SCAN", "starting_structure": "a calculated one, made by putting other elements into a structure from the Materials Project or the Crystallography Open Database and relaxing it with the learned potential PET-OMat"}, "ground_state": {"method": "r²SCAN", "program": "our DFT code", "energy_above_hull_meV_per_atom": 45, "magnetic_order": "none"}, "run_times": {"this_property": ["Our DFT code, r²SCAN single point with Bader charges (12 atoms, 486 k-points): 56 s on 4 vCPUs (AMD EPYC)."]}}